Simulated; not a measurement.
{"formula": "Zr2V3Ge4", "space_group": "Pnma", "property": "magnetic moments under pressure", "method": {"name": "r²SCAN, from cells of slightly less and more volume with the shape and atoms relaxed, at 0 K", "program": "dft", "known_error": "In our tests of r²SCAN on three strongly magnetic metals, the net moment's fall with pressure was within 12% of the measured one in two of them, but three times too small in YFe₂, and in 29 crystals whose d ln m/d ln V was 1 or more, another meta-GGA found no magnetic order in half, and typically differed by a factor of two in the rest."}, "notes": ["The remaining notes are on the crystal's structure and ground state.", "r²SCAN can give a metal moments that are too large, or that the real one lacks, and can choose the wrong order."], "caution": "The crystal's structure or ground state is in some doubt; see the notes after the results.", "values": {"log_moment_slope_with_log_volume": 9.66, "hydrostatic_bulk_modulus_GPa": 135}, "structure": {"cell": {"a": 6.646, "b": 12.759, "c": 6.758}, "sites": [["Zr", "8d", 0.0101, 0.0937, 0.1728], ["V", "4c", 0.1653, 0.25, 0.5096], ["V", "8d", 0.1595, 0.6252, 0.3356], ["Ge", "4c", 0.036, 0.25, 0.8733], ["Ge", "4c", 0.3088, 0.25, 0.1404], ["Ge", "8d", 0.1778, 0.0422, 0.5451]], "relaxed_in": "r²SCAN", "starting_structure": "a calculated one from the Materials Project"}, "ground_state": {"method": "r²SCAN", "program": "dft", "energy_above_hull_meV_per_atom": 0, "magnetic_order": "ferrimagnetic", "kind_of_order_is_decided_in_this_method": false}, "notes_on_the_results": {"notes": ["With 2% less and more volume (steps of 0.02 in ln V), and the shape and atoms relaxed, in the same magnetic order, the pressure changes by +2.83 and −2.56 GPa, which is a bulk modulus of 135 GPa. Each 1% of volume changes a by 0.34%, b by 0.31% and c by 0.35%.", "The integral of the spin density's size, which is 0.34 μB per atom, changes by −20.50% when squeezed and by +18.15% when stretched, so d ln m/d ln V is 9.66. The net moment changes by −0.124 and +0.100 μB per formula unit.", "The remaining notes are on the crystal's structure and ground state.", "The magnetic order is undecided, since the lowest states are too close to rank with confidence."]}, "run_times": {"this_property": ["r²SCAN relaxation in a fixed cell, 6 runs (36 atoms, 180 k-points, spin-polarised): from 1.9 min (2 steps) to 7.2 min (4 steps) on 16 vCPUs, summing to 24 min."]}}